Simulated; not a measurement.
{"formula": "Li2ScTiO4", "space_group": "Imm2", "property": "magnetic ground state among collinear orders", "method": {"name": "r²SCAN+U (U = 1.4 eV on Ti)", "program": "dft", "known_error": "On oxides and halides with a U in our tests, it told rightly whether a magnet has a net moment or is an antiferromagnet in 158 of 184, missed measured ordered moments by 0.3 μB on average, and gave an order to 10 of 11 that really have none. Its competing phases and elements may have used any of our builds. Put on one zero, their energies agreed within 0.13 meV per atom in nine of ten, but about one magnetic run in fifty ended in another state."}, "notes": ["The moments are spins alone, and a site's is that within a sphere whose radius is about 0.4 of its atom's shortest bond.", "A U can give moments to a compound with one d electron that really has none, as it does the metal SrVO₃, and VO₂, whose ions really pair.", "With a U, an order of the d orbitals can distort a crystal far more than it really does."], "caution": "Some of these results are doubtful; see the notes after them.", "values": {"magnetic_order": "antiferromagnetic", "kind_of_order_is_decided_in_this_method": true, "net_moment_μB_per_formula_unit": 0.0, "site_moments_μB": {"Ti": [0.66, -0.66]}, "list_of_orders_from_another_structure_or_filling": [{"order": "spins opposed in all of the Ti–Ti pairs at 4.14 Å, half at 5.39 Å and none at 5.83 Å", "energy_meV_per_magnetic_atom": -9.2}, {"order": "spins opposed in 3/4 of the Ti–Ti pairs at 4.14 Å, half at 5.39 Å and half at 5.83 Å", "energy_meV_per_magnetic_atom": -7.6}, {"order": "spins opposed in half of the Ti–Ti pairs at 4.14 Å, 1/4 at 5.39 Å and none at 5.83 Å", "energy_meV_per_magnetic_atom": -6.6}, {"order": "the ground state's order (spins opposed in half of the Ti–Ti pairs at 4.14 Å, half at 5.39 Å and all at 5.83 Å)", "energy_meV_per_magnetic_atom": -6.4}, {"order": "parallel spins", "energy_meV_per_magnetic_atom": 0}]}, "structure": {"cell": {"a": 4.041, "b": 4.214, "c": 9.077}, "sites": [["Li", "2a", 0, 0, 0], ["Li", "2b", 0, 0.5, 0.2949], ["Sc", "2a", 0, 0, 0.5315], ["Ti", "2b", 0, 0.5, 0.767], ["O", "2a", 0, 0, 0.2869], ["O", "2a", 0, 0, 0.7629], ["O", "2b", 0, 0.5, 0.5358], ["O", "2b", 0, 0.5, 0.9968]], "relaxed_in": "r²SCAN+U (U = 1.4 eV on Ti)", "starting_structure": "a calculated one, made by putting other elements into a structure from the Materials Project or the Crystallography Open Database and relaxing it with the learned potential PET-OMat"}, "ground_state": {"method": "r²SCAN+U", "program": "dft", "energy_above_hull_meV_per_atom": 6}, "notes_on_the_results": {"notes": ["By their coarse meshes of k-points, the list's energies can be several meV off.", "The runs in the list of orders had another structure, spin state or filling of the orbitals than the ground state, so their energies don't measure the coupling of its spins.", "The crystal's relaxation began in space group I-4m2 with 8 atoms in the primitive cell, and didn't keep that symmetry.", "Spins are parallel out to 4.04 Å, and opposed in all of the Ti–Ti pairs at 4.21 Å and in half at 5.40 Å. The spins form alternating (0 1 −1) layers, 3.8 Å apart. In the usual tetragonal axes of the undistorted crystal, they are (101) layers. The pairs that O bridges at over 140° are Ti–O–Ti at 4.04 Å (170°), all parallel; and Ti–O–Ti at 4.21 Å (178°), all opposed.", "This is the lowest state found from 11 collinear starts. The list's distances and energies, per Ti, are from rougher runs with fewer k-points, on the structure to which parallel spins first relaxed. With the two compared states relaxed and with the full k-points, this state lies 40 meV per Ti below parallel spins. The order that is lowest in the list ends 70 meV per Ti above this one. It seems to lack the change of structure that this one has. So that difference may be no coupling of the spins, and the pattern of the opposed spins is in doubt. The list leaves out further states, from −4.8 up.", "This order ends lower than in the list, after a relaxation that strains the crystal by up to 2.4% and shifts atoms by up to 0.21 Å.", "Parallel spins gain 40 meV per Ti by a distortion that changes the crystal's symmetry, to which an opposed order led, and the comparison allows for that.", "The electrons with a U may settle in several states, and this is the lowest that a search found in this cell. The orbitals with a U have less symmetry than the starting structure, and the atoms were free to follow. A run that starts from free atoms' orbitals, with high parallel spins, ends instead in a metal. That lies 17 meV per atom above the lowest state that a search of the orbitals finds, with both on a starting guess that a learned potential had relaxed and DFT hadn't."]}}